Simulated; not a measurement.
{"formula": "CuSbAsO6", "space_group": "C2/c", "property": "electric field gradients and quadrupole couplings", "method": {"name": "r²SCAN+U (U = 3 eV on Cu)", "program": "dft", "known_error": "In our tests on 74 crystals, none a known magnet or with a U, 83 quadrupole couplings lay typically 10% from the measured ones, but small ones can be far off, and in four salts with nearly degenerate d orbitals Fe's Mössbauer splittings were mostly 1.6 to 3 times too large."}, "notes": ["The gradients are for atoms at rest. Vzz is the tensor's principal value of largest size. A coupling is the size of eQVzz/h, for the isotope's tabulated quadrupole moment Q (Stone, IAEA, INDC(NDS)-0833, 2021). A site's number counts its element's sites in the structure's order.", "Spin–orbit coupling is left out, which can move the gradients at and beside Sb. In our tests it moved some heavy elements' by next to nothing, and Bi's in Bi₂Se₃ by over half.", "The gradients are those of the magnetic state, whose order, uneven filling of the orbitals or slight distortion can give a site a gradient or an asymmetry that the structure's symmetry forbids. Where it makes a site's atoms differ, the largest is given. An NQR line leaves out the hyperfine field of that order, which would split it.", "The remaining notes are on the crystal's structure and ground state.", "In our tests on ten oxides and oxychlorides of divalent Cu, the gap in r²SCAN with a U missed measured ones by 0.4 eV on average, and was from 1.0 too narrow to 0.4 too wide.", "r²SCAN+U can choose the wrong magnetic order, or give one to a crystal that really has none.", "With a U, an order of the d orbitals can distort a crystal far more than it really does."], "caution": "Some of these results are doubtful; see the notes after them.", "structure": {"cell": {"a": 4.933, "b": 8.784, "c": 8.988, "beta": 90.25}, "sites": [["Cu", "4a", 0, 0, 0], ["Sb", "4e", 0, 0.3076, 0.25], ["As", "4e", 0, 0.6381, 0.25], ["O", "8f", 0.1469, 0.485, 0.3634], ["O", "8f", 0.1651, 0.2172, 0.8623], ["O", "8f", 0.1899, 0.1475, 0.3697]], "relaxed_in": "r²SCAN+U (U = 3 eV on Cu)", "starting_structure": "a calculated one from the Alexandria database"}, "values": {"sites": {"Cu": {"Vzz_1e21_V_per_m2": -20.5, "asymmetry": 0.78, "Vzz_axis": "at 88° to its shortest bond (to O)", "isotope": "63Cu", "quadrupole_coupling_size_MHz": 109, "highest_NQR_line_MHz": 59.9}, "Sb": {"Vzz_1e21_V_per_m2": 9.47, "asymmetry": 0.91, "isotope": "121Sb", "quadrupole_coupling_size_MHz": 124, "highest_NQR_line_MHz": 33.4}, "As": {"Vzz_1e21_V_per_m2": 5.64, "asymmetry": 0.26, "isotope": "75As", "quadrupole_coupling_size_MHz": 42.4, "highest_NQR_line_MHz": 21.4}, "O1": {"Vzz_1e21_V_per_m2": -12.9, "asymmetry": 0.38, "isotope": "17O", "quadrupole_coupling_size_MHz": 8.0, "highest_NQR_line_MHz": 2.34}, "O2": {"Vzz_1e21_V_per_m2": -12.6, "asymmetry": 0.65, "isotope": "17O", "quadrupole_coupling_size_MHz": 7.83, "highest_NQR_line_MHz": 2.19}, "O3": {"Vzz_1e21_V_per_m2": -12.8, "asymmetry": 0.33, "isotope": "17O", "quadrupole_coupling_size_MHz": 7.91, "highest_NQR_line_MHz": 2.32}}}, "ground_state": {"method": "r²SCAN+U", "program": "dft", "energy_above_hull_meV_per_atom": 58, "magnetic_order": "antiferromagnetic"}, "notes_on_the_results": {"notes": ["By Löwdin's projections, Cu's d orbitals hold 9.21 electrons, and dxy + dx²−y² − (dxz + dyz)/2 − dz² is −0.67, with z along the axis of Vzz. These counts move charge from anions to cations, so they compare only between sites with like neighbours, and to about 0.03 electron. A positive imbalance makes Vzz more positive, but uneven p orbitals, which aren't counted, often outweigh it.", "Where the asymmetry is near 1, Vzz's sign and axis say little.", "The remaining notes are on the crystal's structure and ground state.", "The crystal's relaxation began in space group P-31c with 18 atoms in the primitive cell, and didn't keep that symmetry.", "The electrons with a U may settle in several states, and this is the lowest that a search found in this cell."]}, "run_times": {"this_property": ["r²SCAN+U single point with electric field gradients (36 atoms, 90 k-points, spin-polarised): 48 s on 16 vCPUs (AMD EPYC).", "r²SCAN+U single point (36 atoms, 90 k-points, spin-polarised): 54 s on 16 vCPUs (AMD EPYC).", "Together these used 27 vCPU-minutes."]}}